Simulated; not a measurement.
{"formula": "CsLiTcI6", "space_group": "P312", "property": "relaxed structure and formation energy", "method": {"name": "r²SCAN+rVV10", "program": "our DFT code"}, "notes": ["A learned potential took the relaxation's first steps, and DFT finished it. No distortion of lower symmetry was looked for, except any that an order of spins or orbitals brings, so the crystal may be unstable against one.", "The values with spin–orbit coupling rest on a further run, with no atom moved and the spins started along c. All the others leave it out. In our tests on six compounds, our DFT code and VASP differed by 0.01 eV per atom on average in the coupling's effect on the formation energy.", "The hull is built from a list of measured and predicted phases of these elements, in the same method. Most of those were relaxed by a learned potential and then loosely by DFT, which in a few left the potential's cell as it was.", "In our tests the cohesive energies of 22 transition metals missed by 0.4 eV per atom on average, and a compound carries its elements' errors in proportion.", "The density takes Tc's mass number as 98.", "The formation energy is relative to bcc Cs, bcc Li, hcp Tc and solid I₂.", "Our list of phases has no other structure of this formula, so none was compared.", "Technetium has no stable isotope, so this crystal is radioactive.", "Its gap is called direct or indirect in the zone of the magnetic cell, which is twice as large as the crystal's primitive cell and folds its bands.", "Without a U, the gap in r²SCAN+rVV10 of a compound with moments on an open d shell can be several times too narrow.", "With spin–orbit coupling a gap in r²SCAN+rVV10 is usually too narrow, so it needn't be nearer the real one than the gap without.", "r²SCAN+rVV10 can choose the wrong magnetic order, or give one to a crystal that really has none."], "structure": {"cell": {"a": 7.273, "c": 8.622}, "sites": [["Cs", "1a", 0, 0, 0], ["Li", "1d", "1/3", "2/3", 0.5], ["Tc", "1f", "2/3", "1/3", 0.5], ["I", "6l", 0.3688, 0.0178, 0.6842]], "relaxed_in": "r²SCAN+rVV10", "before_relaxation": {"source": "a calculated one from the Alexandria database", "space_group": "P312", "cell": {"a": 7.451, "c": 8.741}, "sites": [["Cs", "1a", 0, 0, 0], ["Li", "1d", "1/3", "2/3", 0.5], ["Tc", "1f", "2/3", "1/3", 0.5], ["I", "6l", 0.3786, 0.0204, 0.6825]]}}, "values": {"formation_energy_eV_per_atom": -0.782, "energy_above_hull_meV_per_atom": 91, "cohesive_energy_eV_per_atom": 2.76, "band_gap_eV": 1.38, "gap_is_direct": true, "least_direct_gap_eV": 1.38, "density_g_per_cm3": 4.2, "volume_Å3_per_atom": 43.88, "magnetic_order": "antiferromagnetic", "kind_of_order_is_decided_in_this_method": true, "net_moment_μB_per_formula_unit": 0.0, "formation_energy_with_spin_orbit_eV_per_atom": -0.771, "band_gap_with_spin_orbit_eV": 1.04, "dimensions_of_bonding": 3, "is_polar": false, "nearest_neighbours_Å": {"Tc–I": 2.74, "Li–I": 2.91, "Cs–I": 3.78}, "neighbours": {"Cs": "6 I at 3.78 Å", "Li": "6 I at 2.91 Å [LiI₆ octahedron, angles 81 to 94°]", "Tc": "6 I at 2.74 Å [TcI₆ octahedron, angles 87 to 94°]", "I": "1 Tc at 2.74 Å, 1 Li at 2.91 Å and 1 Cs at 3.78 Å"}, "lowest_mixture_of_other_formulas": [{"formula": "Cs2TcI6", "space_group": "Fm-3m", "share_of_atoms": 0.5, "formation_energy_eV_per_atom": -1.001, "structure_is_from": "the Materials Project"}, {"formula": "Li2TcI6", "space_group": "R-3", "share_of_atoms": 0.5, "formation_energy_eV_per_atom": -0.746, "structure_is_from": "our own calculations"}], "energy_above_that_mixture_meV_per_atom": 91}, "notes_on_the_results": {"notes": ["Through its 6 I, Li shares edges with 3 Tc. Through its 6 I, Tc shares edges with 3 Li. That count leaves out Cs."], "on_the_method": {"known_error": "On compounds with a large volume per atom in our tests, it missed measured formation enthalpies by 0.06 eV per atom and volumes by 1.7% on average. Its competing phases and elements may have used any of our builds. Put on one zero, their energies agreed within 0.13 meV per atom in nine of ten, but about one magnetic run in fifty ended in another state."}}, "run_times": {"relaxation_and_ground_state": ["The learned potential PET-MAD, first guess at the structure, which DFT may not use (9 atoms): 11 s on 4 vCPUs (Intel Xeon).", "Our DFT code, r²SCAN+rVV10 single point, 4 runs: from 13 s (9 atoms, 24 k-points, light settings) to 35 s (18 atoms, 12 k-points, spin-polarised, light settings) on 4 vCPUs (Intel Xeon), summing to 91 s.", "Our DFT code, r²SCAN+rVV10 single point, 2 runs (18 atoms, 12 k-points, spin-polarised, light settings): 13 to 17 s each on 16 vCPUs (Intel Xeon).", "Our DFT code, r²SCAN+rVV10 relaxation, 4 runs (spin-polarised): from 20 s (9 atoms, 5×5×5 k-mesh, 2 steps) to 1.8 min (18 atoms, 96 k-points, 4 steps) on 16 vCPUs (Intel Xeon), summing to 2.9 min.", "Our DFT code, r²SCAN+rVV10 single point with band energies, 3 runs (18 atoms, spin-polarised): from 39 s (12 k-points, bands at 10 k-points) to 2.2 min (96 k-points, bands at 35 k-points) on 16 vCPUs, summing to 3.6 min.", "Our DFT code, r²SCAN+rVV10+SOC single point with band energies, 2 runs (18 atoms, 12 k-points): 25 s (with a search for the band edges over many further k-points) and 57 s (bands at 10 k-points) on 16 vCPUs.", "Together these used 2.4 vCPU-hours."]}}